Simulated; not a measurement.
{"formula": "HfV2O6", "space_group": "C2/m", "property": "lattice thermal conductivity", "of": {"temperature_K": 600}, "method": {"name": "the phonons' Boltzmann equation with three-phonon, four-phonon and isotope scattering but none by spins, and wave-like tunnelling between branches, on forces from r²SCAN+U", "program": "The DFT code, phono3py 4.13 and FourPhonon 1.3, with our own scripts for the force constants", "known_error": "In our test of r²SCAN near 300 K on 7 crystals with such strongly damped phonons, it was typically a factor of 1.4 from the measured value, and mostly too low. None of those was a metal or a magnet, or held hydrogen."}, "notes": ["The crystal is taken as perfectly ordered, and any mixing of its elements on one kind of site, as in a solid solution, would usually lower the conductivity, and greatly if their masses differ widely.", "The conductivity is a mean over directions, for the perfect lattice as it is at 0 K, whether or not that survives to this temperature.", "The force constants were fitted to the forces in 78 randomly displaced supercells, with Born charges found by perturbation theory with PBEsol+U, on the crystal as relaxed in that, with a U of 2.4 eV on V.", "The forces are those of the antiferromagnetic state that was calculated, at 0 K. Heat that the spins carry is left out, and so is their scattering of phonons. That scattering would lower the lattice's part, above all where the spins are disordered. In our test at 300 K, MnF₂, MnO and MnTe, and NiO and Fe₂O₃ with a U, came out at 0.7 to 1.4 times their measured conductivities, but Cr₂O₃ at 3.4 times.", "The strongest bonds set the cubic forces' share, which says little of a loosely held atom.", "The carriers' medians are weighted by the heat that each mode carries, and that of the free path needn't be the product of the other two. These medians follow whichever modes still carry the heat, so more scattering can raise them.", "Branches are counted from the lowest at each wavevector.", "The phonons' mesh has 1,050 wavevectors, and a listed mode's share of the heat is that of all its equivalent wavevectors together. The modes nearest Γ also stand for the longer waves that the mesh misses, so their shares, and those of the lowest frequencies, depend on the mesh. The four-phonon rates are sampled at random, so the lifetime and share of a mode that is scattered mostly that way can be far off.", "Tunnelling between branches is in the conductivity, and is left out of the shares of the heat and of the medians.", "The grains' walls are taken to scatter every phonon. The values by axis within one grain have the bulk crystal's tunnelling.", "An element's sites are numbered in the order in which the structure lists them.", "The heat capacity and the diffusivity too are the vibrations' alone.", "Wavevectors q are in the reciprocal axes of the conventional cell.", "The values leave out spin–orbit coupling.", "The remaining notes are on the crystal's structure and ground state.", "r²SCAN+U can choose the wrong magnetic order, or give one to a crystal that really has none.", "A U can give moments to a compound with one d electron that really has none, as it does the metal SrVO₃, and VO₂, whose ions really pair."], "caution": "Some of these results are doubtful; see the notes after them.", "structure": {"cell": {"a": 10.33, "b": 3.385, "c": 7.069, "beta": 97.7}, "sites": [["Hf", "2a", 0, 0, 0], ["V", "4i", 0.2534, 0, 0.677], ["O", "4i", 0.1188, 0, 0.7857], ["O", "4i", 0.1926, 0, 0.4003], ["O", "4i", 0.397, 0, 0.8784]], "relaxed_in": "r²SCAN+U (U = 1 eV on V)", "starting_structure": "a calculated one from the Alexandria database"}, "values": {"conductivity_W_per_m_K": 3.7, "conductivity_by_axis_W_per_m_K": {"a": 2.8, "b": 4.5, "c": 3.8}, "principal_conductivities_W_per_m_K": [2.5, 4.0, 4.5], "isotopically_pure_conductivity_W_per_m_K": 3.7, "conductivity_in_100_nm_grains_W_per_m_K": 3.0, "conductivity_by_axis_within_one_100_nm_grain_W_per_m_K": {"a": 2.3, "b": 3.7, "c": 3.0}, "frequency_below_which_heat_is_carried_in_100_nm_grains_cm-1": {"50%": 77, "90%": 652}, "percent_of_heat_by_the_lowest_three_branches_in_100_nm_grains": 63, "lattice_thermal_diffusivity_mm2_per_s": 1.3, "isochoric_heat_capacity_MJ_per_m3_K": 2.77, "heat_carriers": {"median_free_path_nm": 12, "median_speed_km_per_s": 3.1, "median_lifetime_ps": 3.6, "percent_of_heat_capacity_that_carries_half_the_heat": 1.2}, "frequency_below_which_heat_is_carried_cm-1": {"50%": 61, "90%": 547}, "percent_of_heat_by_frequency_cm-1": {"0 to 100": 68, "100 to 200": 9, "200 to 300": 5, "300 to 400": 5, "400 to 500": 2, "500 to 600": 2, "600 to 700": 1, "700 to 800": 1, "800 to 900": 3, "over 900": 3}, "percent_of_heat_by_branch": {"1": 21, "2": 33, "3": 16, "4": 2, "5": 2, "6": 1, "7 to 27": 24}, "modes_that_carry_the_most_heat": [{"branch": 2, "at": "q = (1/5, 0, 0)", "equivalent_wavevectors": 2, "frequency_cm-1": 19, "speed_km_per_s": 3.4, "lifetime_ps": 90, "percent_of_heat": 3.8}, {"branch": 2, "at": "q = (0, 1/15, 0)", "equivalent_wavevectors": 2, "frequency_cm-1": 28, "speed_km_per_s": 4.0, "lifetime_ps": 55, "percent_of_heat": 3.4}, {"branch": 2, "at": "q = (1/5, 1/15, 0)", "equivalent_wavevectors": 4, "frequency_cm-1": 34, "speed_km_per_s": 5.6, "lifetime_ps": 15, "percent_of_heat": 3.1}, {"branch": 2, "at": "q = (0, 0, 1/7)", "equivalent_wavevectors": 2, "frequency_cm-1": 27, "speed_km_per_s": 3.9, "lifetime_ps": 45, "percent_of_heat": 2.6}, {"branch": 1, "at": "q = (0, 1/15, 0)", "equivalent_wavevectors": 2, "frequency_cm-1": 16, "speed_km_per_s": 2.4, "lifetime_ps": 100, "percent_of_heat": 2.2}, {"branch": 3, "at": "q = (1/5, 0, 0)", "equivalent_wavevectors": 2, "frequency_cm-1": 29, "speed_km_per_s": 6.5, "lifetime_ps": 11, "percent_of_heat": 1.7}, {"branch": 2, "at": "q = (1/5, 0, −1/7)", "equivalent_wavevectors": 2, "frequency_cm-1": 22, "speed_km_per_s": 2.8, "lifetime_ps": 55, "percent_of_heat": 1.5}, {"branch": 2, "at": "q = (0, 1/15, 1/7)", "equivalent_wavevectors": 4, "frequency_cm-1": 35, "speed_km_per_s": 4.5, "lifetime_ps": 10, "percent_of_heat": 1.4}], "heat_capacity_weighted_anharmonic_linewidth_percent_of_frequency": 5.0, "cubic_forces_at_classical_thermal_displacements_percent_of_harmonic": 21, "four_phonon_percent_of_heat_carrying_phonons_scattering": 17, "tunnelling_percent_of_conductivity": 15}, "ground_state": {"method": "r²SCAN+U", "program": "dft", "energy_above_hull_meV_per_atom": 57, "magnetic_order": "antiferromagnetic"}, "notes_on_the_results": {"notes": ["The direction of the lowest principal value lies 19° from the normal to b and c.", "The conductivity would be 21% higher without four-phonon scattering, and unchanged in the relaxation-time approximation.", "Our own correction for the longest sound waves, which phono3py's mesh samples poorly, gives 11% of the conductivity.", "Tunnelling isn't calculated again for the mean values without four-phonon scattering, with one isotope of each element and in grains, but is held at 0.55 W/(m K).", "By the fitted force constants, the lowest optical mode at Γ is 100 cm⁻¹, moving the atoms mostly along b, with 50% of its kinetic energy on Hf, 30% on V and 20% on O; and the lowest mode of the waves that double the cell, at q = (0, 0, 1/2), is 47 cm⁻¹, moving the atoms mostly along a, with 53% of its kinetic energy on Hf, 26% on O (13% on O1 and 10% on O3) and 21% on V.", "At 600 K its phonons are strongly damped. Heat then also shifts their frequencies, which is left out, and can change the value by a third or more.", "A separate calculation of its harmonic spectrum, by frozen waves, found no imaginary mode at its own wavevectors."]}, "run_times": {"this_property": ["Drawing of randomly displaced supercells: 2 s on 4 vCPUs (Intel Xeon).", "r²SCAN+U single point, 37 runs (spin-polarised): from 76 s (54 atoms, 12 k-points) to 16 min (90 atoms, 2×2×2 k-mesh) on 4 vCPUs, summing to 2.1 h.", "r²SCAN+U single point, 36 runs (spin-polarised): from 31 s (54 atoms, 10 k-points) to 5.7 min (90 atoms, 10 k-points) on 16 vCPUs, summing to 48 min.", "r²SCAN+U single point, 9 runs (spin-polarised): from 5 s (72 atoms, 10 k-points) to 7 s (90 atoms, 18 k-points) on one H100 GPU, summing to 52 s.", "PBEsol+U single point, 5 runs (18 atoms, spin-polarised): from 5 s (24 k-points, light settings) to 39 s (150 k-points) on 4 vCPUs, summing to 89 s.", "PBEsol+U search for the lowest filling of the orbitals, 2 runs (18 atoms, 12 k-points, spin-polarised, light settings): 5 to 7 s each on 4 vCPUs (Intel Xeon).", "PBEsol+U relaxation (18 atoms, 40 k-points, spin-polarised, 7 steps): 18 s on 4 vCPUs (AMD EPYC 9R05).", "PBEsol+U single point with band energies, 4 runs (18 atoms, 150 k-points, spin-polarised): from 33 s (bands at 15 k-points) to 77 s (bands at 30 k-points) on 4 vCPUs, summing to 3.5 min.", "PBEsol+U DFPT permittivity and Born charges with their ground state (18 atoms, 108 k-points, 160-point k-mesh for the field's response in a reduced basis, spin-polarised): 4.0 min on 16 vCPUs (AMD EPYC).", "phono3py and FourPhonon, phonon Boltzmann transport with three-phonon scattering and randomly sampled four-phonon processes, after a fit of force constants to given forces (9 atoms, 1,050 three-phonon q-points): 4.7 min on 16 vCPUs (AMD EPYC).", "Together these used 24 vCPU-hours and 52 s of an H100."]}}